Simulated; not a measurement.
{"formula": "KCuBr2", "space_group": "Cmcm", "property": "Bader charges", "method": {"name": "r²SCAN+rVV10, with Bader's analysis of the density", "program": "our DFT code", "known_error": "In our tests on over 100 crystals, our DFT code's and VASP's mean charges of an element differed by 0.01 e in the median, and by about 0.3 e at most, in perchlorates, where our DFT code's match a calculation with all the electrons."}, "notes": ["A Bader charge is not an oxidation state: in a salt it's usually smaller, and in an alloy it also counts how the atoms share the space.", "Our own script averages the atoms' charges, and gives any maximum of the density on a bond between two like atoms of a non-metal or metalloid to those atoms.", "The remaining notes are on the crystal's structure and ground state.", "r²SCAN binds monovalent Cu in halides too weakly against divalent Cu and the metal, by 0.3 to 0.5 eV for each Cu atom in our tests against measurement. So it makes the real CuCl, CuBr and CuI unstable, and halides with less Cu too stable.", "r²SCAN+rVV10 puts Cu's and Ag's filled d levels too high, so such a compound's gap is typically 1 to 2 eV too narrow, and can close."], "structure": {"cell": {"a": 4.176, "b": 14.241, "c": 7.374}, "sites": [["K", "4c", 0, 0.3795, 0.25], ["Cu", "4c", 0, 0.1177, 0.25], ["Br", "4a", 0, 0, 0], ["Br", "4c", 0, 0.7033, 0.25]], "relaxed_in": "r²SCAN+rVV10", "starting_structure": "a calculated one, made by putting other elements into a structure from the Materials Project or the Crystallography Open Database and relaxing it with the learned potential PET-OMat"}, "values": {"mean_charges_e": {"K": 0.85, "Cu": 0.51, "Br": -0.68}, "mean_basin_volumes_Å3": {"K": 21.1, "Cu": 16.0, "Br": 36.2}}, "ground_state": {"method": "r²SCAN+rVV10", "program": "our DFT code", "energy_above_hull_meV_per_atom": 30, "magnetic_order": "none"}, "run_times": {"this_property": ["Our DFT code, r²SCAN+rVV10 single point with Bader charges (8 atoms, 162 k-points): 18 s on 4 vCPUs (AMD EPYC)."]}}